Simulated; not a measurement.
{"formula": "Cs2NaScH6", "space_group": "Fm-3m", "property": "band gap", "method": {"name": "HSE06, without phonons or spin–orbit coupling, but for the values that name the coupling", "program": "dft", "known_error": "In our tests on crystals other than halides to which it gave 4 to 6 eV, HSE06 missed 14 measured band gaps by 0.4 eV on average, nearly always too narrow, and 28 edges of absorption by as much, either way."}, "notes": ["Coordinates of k are in the reciprocal axes of the conventional cell."], "values": {"band_gap_eV": 4.22, "gap_type": "direct", "valence_top_at": "X", "conduction_bottom_at": "X", "least_direct_gap_eV": 4.22, "band_gap_with_spin_orbit_eV": 4.17}, "structure": {"cell": {"a": 9.003}, "sites": [["Cs", "8c", 0.25, 0.25, 0.25], ["Na", "4a", 0, 0, 0], ["Sc", "4b", 0.5, 0.5, 0.5], ["H", "24e", 0.2756, 0, 0]], "relaxed_in": "r²SCAN", "starting_structure": "a calculated one from the Open Quantum Materials Database"}, "ground_state": {"method": "r²SCAN", "program": "dft", "energy_above_hull_meV_per_atom": 21, "band_gap_eV": 3.33, "magnetic_order": "none"}, "notes_on_the_results": {"notes": ["The valence bands are as high at a point near k = (1, 0.14, 0.14), to within 0.01 eV.", "The gap with spin–orbit coupling is HSE06's, less the 0.05 eV that the coupling takes from the gap in r²SCAN on this structure."]}, "run_times": {"this_property": ["HSE06 single point with band energies (10 atoms, 3×3×3 k-mesh, bands at 4 k-points): 5 s on 16 vCPUs (Intel Xeon).", "r²SCAN+SOC single point with band energies (10 atoms, 4×4×4 k-mesh, with a search for the band edges over many further k-points): 5 s on 16 vCPUs (Intel Xeon).", "Together these used 2.7 vCPU-minutes.", "Of these, the runs added for a study of the band edges with spin–orbit coupling (methods run: r²SCAN+SOC) used 80 vCPU-seconds.", "A calculation may also rest on runs that weren't added for it."]}}